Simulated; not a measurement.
{"material": "Al0.67Sc0.33N with Ca on 2.08% of the cation sites and Si on 2.08% of the cation sites, stress-free", "series": ["Al0.67Sc0.33N with 1 X on cation sites and 1 Si on cation sites, in a cell of 48 formula units, stress-free: the element X changes", "Al0.67Sc0.33N with 1 Ca on cation sites and 1 X on cation sites, in a cell of 48 formula units, stress-free: the element X changes", "Al0.67Sc0.33N with n Ca on cation sites and n Si on cation sites, in a cell of 48 formula units, stress-free: the number n changes"], "method": "Plane-wave PAW DFT in our DFT code, with static nuclei, in a neutral periodic cell of 48 formula units, Al30Sc16SiCaN48. Structures were searched with the learned potential PET-MAD, which also proposed the steps, and relaxed on r²SCAN+rVV10's forces at the k-point (¼, ¼, ¼). Values in r²SCAN, PBEsol and LDA are each relaxed again in that functional, on its own lattice, and HSE06's are single points on the r²SCAN+rVV10 structures. Energies, gaps and charges are taken on four k-points that include Γ, after a search for lower electronic states, which also tries spin in the main method, and in the others if the gap is narrow. A gap is between the last filled and the first empty level there, a defect's included. The smooth cutoff is centred at 570 eV, or 510 eV in HSE06. The cell's size and c/a are free, and it keeps its hexagonal or cubic shape. The cations are in one fixed quasi-random arrangement. Coordinations are Hoppe's effective ones, with their weighted bond lengths. The layered structure is the wurtzite's own cell, relaxed with each column's mean buckling held at zero, so it needn't be a minimum. Rock salt and zinc blende have a quasi-random arrangement of their own. Two cells' levels are lined up by the mean electrostatic potential at their N atoms. There is no vibrational, surface or interface energy.", "known_errors": ["The checks against measurements give mean differences, for r²SCAN+rVV10 unless another method is named. Our marks were set beforehand. A value's is in brackets, and changes between compositions or stresses have to be within 50% of their size, with 80% going the right way.", "The lattice constant a, against AlScN and GaScN films: 0.8% off on 13 values (mark 1%); the changes are 31% off; 9 of 9 go the right way. This met our marks.", "The ratio c/a, against AlScN, AlBN, GaScN and ZnMgO films: 0.9% off on 20 values (mark 1.5%); the changes are 33% off; 12 of 12 go the right way. This met our marks.", "The HSE06 gap, against AlScN, AlBN, AlYN and ZnMgO films: 12% off on 13 values (mark 10%); the changes are 39% off; 7 of 8 go the right way. This missed our marks.", "The dopant's share past which rock salt is lower than wurtzite, against where it first appears in films: 33% off on 4 values (mark 25%). This missed our marks. It's 49% against 35 to 40% in AlScN, 37% against 58% in ZnMgO, and 19% against 30% in AlCrN.", "Other dopants weren't checked, nor the effects of vacancies or strain.", "VASP's r²SCAN+rVV10 differs by 1% on 7 energies (of 339 meV per formula unit on average).", "In undoped crystals, on 33 energies (of 350 meV per formula unit on average), the differences from the RPA are 3% for r²SCAN+rVV10, 5% for r²SCAN, 9% for PBEsol, 6% for LDA and 4% for HSE06.", "A doped cell's stress-free phases are searched twice, the second time harder. So a lower form may remain.", "Another quasi-random arrangement of the dopants changed 36 energies between phases by 5% on average, and 27 meV per formula unit at most."], "energy_over_the_wurtzite_phase_meV_per_formula_unit": {"layered hexagonal (held flat)": {"r²SCAN+rVV10": 82.8, "r²SCAN": 93.4, "PBEsol": 48.3, "LDA": 38.5, "HSE06": 81.9, "methods_agree_on_the_sign": "yes"}, "rock salt": {"r²SCAN+rVV10": 126.7, "r²SCAN": 172.1, "PBEsol": 51.2, "LDA": 28.2, "HSE06": 135.9, "methods_agree_on_the_sign": "yes"}, "zinc blende": {"r²SCAN+rVV10": 110.0, "r²SCAN": 108.3, "PBEsol": 106.0, "LDA": 110.5, "HSE06": 113.1, "methods_agree_on_the_sign": "yes"}}, "lowest_of_these": {"r²SCAN+rVV10": "wurtzite", "r²SCAN": "wurtzite", "PBEsol": "wurtzite", "LDA": "wurtzite", "HSE06": "wurtzite"}, "changes": {"from": "AlN with Sc on 33.3% of the cation sites, stress-free", "the layered hexagonal (held flat) phase's energy over the wurtzite phase's, in meV per formula unit": {"r²SCAN+rVV10": 7.2, "r²SCAN": 7.1, "PBEsol": 7.6, "LDA": 7.5, "HSE06": 7.8, "methods_agree_on_the_sign": "yes"}, "the rock salt phase's energy over the wurtzite phase's, in meV per formula unit": {"r²SCAN+rVV10": 24.8, "r²SCAN": 24.7, "PBEsol": 24.8, "LDA": 24.9, "HSE06": 26.9, "methods_agree_on_the_sign": "yes"}, "the zinc blende phase's energy over the wurtzite phase's, in meV per formula unit": {"r²SCAN+rVV10": 6.4, "r²SCAN": 6.2, "PBEsol": 7.1, "LDA": 7.3, "HSE06": 6.2, "methods_agree_on_the_sign": "yes"}, "the wurtzite phase's gap, in eV": {"r²SCAN+rVV10": 0.08, "r²SCAN": 0.05, "PBEsol": 0.14, "LDA": 0.16, "HSE06": 0.1, "methods_agree_on_the_sign": "yes"}, "the wurtzite phase's last filled and first empty levels, in eV": {"HSE06": [0.08, 0.18]}}, "phases": {"wurtzite": {"search": "PET-MAD relaxed 51 starts, of which 51 kept this phase, and r²SCAN+rVV10 refined 2.", "r²SCAN+rVV10": {"a_A": 3.271, "c_A": 5.007, "c_over_a": 1.531, "mean_u": 0.395, "least_and_most_buckling_of_a_column_A": [0.34, 0.63], "volume_per_cation_site_A3": 23.19, "by_element": {"Al": {"coordination": 4.0, "bond_A": 1.909, "bader_charge_e": 2.49}, "Sc": {"coordination": 4.0, "bond_A": 2.074, "bader_charge_e": 1.88}, "Ca": {"coordination": 3.9, "bond_A": 2.249, "bader_charge_e": 1.42}, "Si": {"coordination": 4.0, "bond_A": 1.79, "bader_charge_e": 3.13}, "N": {"coordination": 3.7, "bond_A": 1.946, "bader_charge_e": -2.28}}}, "r²SCAN": {"a_A": 3.273, "c_A": 5.024}, "PBEsol": {"a_A": 3.276, "c_A": 4.989}, "LDA": {"a_A": 3.253, "c_A": 4.932}, "gap_eV": {"r²SCAN+rVV10": 3.78, "r²SCAN": 3.8, "PBEsol": 3.33, "LDA": 3.3, "HSE06": 4.68}}, "layered hexagonal (held flat)": {"r²SCAN+rVV10": {"a_A": 3.444, "c_A": 4.281, "c_over_a": 1.243, "mean_u": 0.5, "least_and_most_buckling_of_a_column_A": [0.0, 0.0], "volume_per_cation_site_A3": 21.99, "by_element": {"Al": {"coordination": 4.6, "bond_A": 1.978, "bader_charge_e": 2.51}, "Sc": {"coordination": 4.8, "bond_A": 2.112, "bader_charge_e": 1.88}, "Ca": {"coordination": 4.9, "bond_A": 2.254, "bader_charge_e": 1.38}, "Si": {"coordination": 4.5, "bond_A": 1.862, "bader_charge_e": 3.12}, "N": {"coordination": 4.5, "bond_A": 2.015, "bader_charge_e": -2.29}}}, "r²SCAN": {"a_A": 3.449, "c_A": 4.287}, "PBEsol": {"a_A": 3.449, "c_A": 4.268}, "LDA": {"a_A": 3.422, "c_A": 4.229}, "gap_eV": {"r²SCAN+rVV10": 1.98, "r²SCAN": 2.0, "PBEsol": 1.58, "LDA": 1.52, "HSE06": 2.82}, "last_filled_and_first_empty_levels'_shifts_from_the_wurtzite_phase_eV": {"HSE06": [1.22, -0.65]}}, "rock salt": {"search": "PET-MAD relaxed 51 starts, of which 51 kept this phase, and r²SCAN+rVV10 refined 2.", "r²SCAN+rVV10": {"a_A": 4.228, "volume_per_cation_site_A3": 18.9, "by_element": {"Al": {"coordination": 5.8, "bond_A": 2.07, "bader_charge_e": 2.52}, "Sc": {"coordination": 5.9, "bond_A": 2.166, "bader_charge_e": 1.89}, "Ca": {"coordination": 5.9, "bond_A": 2.239, "bader_charge_e": 1.36}, "Si": {"coordination": 6.0, "bond_A": 1.973, "bader_charge_e": 3.09}, "N": {"coordination": 5.7, "bond_A": 2.097, "bader_charge_e": -2.3}}}, "r²SCAN": {"a_A": 4.234}, "PBEsol": {"a_A": 4.226}, "LDA": {"a_A": 4.19}, "gap_eV": {"r²SCAN+rVV10": 1.57, "r²SCAN": 1.6, "PBEsol": 1.1, "LDA": 1.01, "HSE06": 2.39}, "last_filled_and_first_empty_levels'_shifts_from_the_wurtzite_phase_eV": {"HSE06": [1.23, -1.07]}}, "zinc blende": {"search": "PET-MAD relaxed 51 starts, of which 51 kept this phase, and r²SCAN+rVV10 refined 2.", "r²SCAN+rVV10": {"a_A": 4.543, "volume_per_cation_site_A3": 23.45, "by_element": {"Al": {"coordination": 4.0, "bond_A": 1.911, "bader_charge_e": 2.48}, "Sc": {"coordination": 4.0, "bond_A": 2.073, "bader_charge_e": 1.86}, "Ca": {"coordination": 4.0, "bond_A": 2.242, "bader_charge_e": 1.41}, "Si": {"coordination": 4.0, "bond_A": 1.789, "bader_charge_e": 3.12}, "N": {"coordination": 3.8, "bond_A": 1.948, "bader_charge_e": -2.27}}}, "r²SCAN": {"a_A": 4.55}, "PBEsol": {"a_A": 4.545}, "LDA": {"a_A": 4.507}, "gap_eV": {"r²SCAN+rVV10": 2.7, "r²SCAN": 2.73, "PBEsol": 2.27, "LDA": 2.27, "HSE06": 3.49}, "last_filled_and_first_empty_levels'_shifts_from_the_wurtzite_phase_eV": {"HSE06": [0.34, -0.85]}}}, "r²SCAN+rVV10_structure_of_the_wurtzite_phase": {"cell_A": [[9.812, 0.0, 0.0], [0.0, 11.33, 0.0], [0.0, 0.0, 10.014]], "fractional_positions": {"Al": "0.9984 0.0115 0.0030; 0.1674 0.2425 0.0014; 0.9966 0.1604 0.2514; 0.9928 0.0068 0.5024; 0.1539 0.2528 0.5028; 0.9960 0.1707 0.7534; 0.1658 0.4075 0.7563; 0.1598 0.9270 0.2546; 0.9909 0.4913 0.5187; 0.9929 0.6683 0.7390; 0.1600 0.9258 0.7522; 0.3342 0.1698 0.2627; 0.5068 0.4109 0.2588; 0.5101 0.2501 0.4992; 0.3396 0.4948 0.0077; 0.5025 0.7471 0.9980; 0.5096 0.9207 0.2598; 0.5138 0.7499 0.5051; 0.5056 0.9118 0.7448; 0.8317 0.2442 0.9988; 0.6681 0.1626 0.2592; 0.6740 0.9988 0.5040; 0.8329 0.2504 0.5039; 0.6718 0.1654 0.7483; 0.6584 0.4979 0.9972; 0.8323 0.9233 0.2564; 0.6800 0.5017 0.5042; 0.8286 0.7524 0.5165; 0.6732 0.6675 0.7542; 0.8378 0.9256 0.7489", "Sc": "0.1612 0.4048 0.2395; 0.9979 0.4914 0.9764; 0.1627 0.7579 0.9876; 0.1619 0.7565 0.5076; 0.3344 0.9973 0.0081; 0.5014 0.2531 0.0019; 0.3363 0.9990 0.4822; 0.3311 0.1629 0.7353; 0.5045 0.4176 0.7375; 0.3380 0.6755 0.2374; 0.3300 0.4964 0.4851; 0.3364 0.6666 0.7500; 0.6690 0.9992 0.9976; 0.8282 0.4060 0.2475; 0.8312 0.7576 0.9847; 0.6659 0.6705 0.2436", "Ca": "0.9947 0.6671 0.2598", "Si": "0.8294 0.4114 0.7553", "N": "0.9959 0.0027 0.1947; 0.1661 0.2266 0.1919; 0.9929 0.1686 0.4437; 0.1434 0.4122 0.4487; 0.9976 0.0100 0.6915; 0.1486 0.2528 0.6913; 0.9987 0.1744 0.9431; 0.1854 0.4043 0.9487; 0.9926 0.4855 0.1763; 0.1739 0.7740 0.1941; 0.9860 0.6560 0.4971; 0.1470 0.9283 0.4421; 0.9886 0.4848 0.7177; 0.1563 0.7603 0.7173; 0.9971 0.6637 0.9305; 0.1541 0.9363 0.9390; 0.3391 0.0046 0.2285; 0.5025 0.2464 0.2146; 0.3311 0.1866 0.4563; 0.5217 0.4138 0.4537; 0.3346 0.9828 0.6934; 0.5154 0.2427 0.6891; 0.3276 0.1677 0.9430; 0.4981 0.4252 0.9420; 0.3460 0.4888 0.2046; 0.5041 0.7706 0.1846; 0.3467 0.6776 0.4544; 0.5220 0.9094 0.4479; 0.3161 0.4920 0.6916; 0.5186 0.7494 0.6930; 0.3425 0.6574 0.9628; 0.5007 0.9023 0.9324; 0.6668 0.0048 0.2079; 0.8309 0.2309 0.1882; 0.6726 0.1642 0.4504; 0.8339 0.4126 0.4566; 0.6705 0.0020 0.6960; 0.8325 0.2594 0.6969; 0.6751 0.1707 0.9348; 0.8106 0.4042 0.9303; 0.6553 0.4914 0.1849; 0.8209 0.7734 0.1872; 0.6742 0.6645 0.4558; 0.8359 0.9162 0.4512; 0.6957 0.5030 0.6955; 0.8293 0.7588 0.7090; 0.6558 0.6570 0.9428; 0.8482 0.9335 0.9338"}}, "run_times": ["one phase's search with PET-MAD, and its r²SCAN+rVV10 relaxations in our DFT code, 6 runs (96 atoms): 121 to 296 s each on 8 vCPUs (AMD EPYC 9755, Intel Xeon).", "one route's r²SCAN+rVV10 relaxations and elastic bands in our DFT code, with starts and steps from PET-MAD (96 atoms): 619 s on 8 vCPUs (AMD EPYC 9755).", "r²SCAN+rVV10 single points in our DFT code, with a search for lower electronic states and Bader charges (96 atoms): 944 s on 8 vCPUs (AMD EPYC 9755).", "the phases, bands and saddle relaxed again in r²SCAN, in our DFT code, with steps from PET-MAD (96 atoms): 579 s on 8 vCPUs (AMD EPYC 9755).", "r²SCAN single points in our DFT code, with a search for lower electronic states (96 atoms): 398 s on 8 vCPUs (AMD EPYC 9755).", "the phases, bands and saddle relaxed again in PBEsol, in our DFT code, with steps from PET-MAD (96 atoms): 537 s on 8 vCPUs (AMD EPYC 9755).", "PBEsol single points in our DFT code, with a search for lower electronic states (96 atoms): 80 s on 8 vCPUs (AMD EPYC 9755).", "the phases, bands and saddle relaxed again in LDA, in our DFT code, with steps from PET-MAD (96 atoms): 500 s on 8 vCPUs (AMD EPYC 9755).", "LDA single points in our DFT code, with a search for lower electronic states (96 atoms): 93 s on 8 vCPUs (AMD EPYC 9755).", "HSE06 single points in our DFT code, with a search for lower electronic states (96 atoms): 38 s on one H100."]}